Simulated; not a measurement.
{"formula": "Li(N2H4)(BH4)", "space_group": "Cc", "property": "orbital make-up of the electronic states", "method": {"name": "r²SCAN+rVV10, with Löwdin's projections of the states", "program": "our DFT code", "known_error": "In our tests on 61 crystals, our DFT code and VASP agreed within 0.05 eV on a centre and 1 point on a share nine times in ten, but another choice of orbitals often changes a share by 10 to 60% of itself, and typically moves a centre by 0.1 eV, or by 0.3 for an early metal's d and 0.7 for a metal's p."}, "notes": ["Our DFT code projects the states on free atoms' orbitals, made orthogonal by Löwdin's method, and our own script averages over energy, so counts and shares are approximate.", "A shell's centre is the mean energy of the middle 80% of its filled states, over all its element's atoms, and its marks are the means around their 10% and 90% points. Its count includes its share of the bonds, so a formally empty shell has one too.", "What a shell has below the lowest energy that is counted, as in the 2s bands of N, O and F, is left out, so its count can be short.", "Energies are from the valence-band top, and states are counted down to −12 eV. A shell may have gaps between its marks, so its centre is a mean and needn't be a level. Weight in a distant band can pull a mark far out, and the centre too.", "The shares of the highest filled and the lowest empty state are means over any states that are degenerate with them. Those within 0.3 eV can differ, since a flatter band nearby can outweigh that state.", "The remaining notes are on the crystal's structure and ground state.", "The gap in r²SCAN+rVV10 is typically 20 to 30% too narrow, by our tests."], "caution": "Some of these results are doubtful; see the notes after them.", "structure": {"cell": {"a": 11.78, "b": 6.549, "c": 9.898, "beta": 103.78}, "sites": [["Li", "4a", 0, 0.1143, 0], ["Li", "4a", 0.2526, 0.3429, 0.969], ["B", "4a", 0.0538, 0.3127, 0.8157], ["B", "4a", 0.3084, 0.3093, 0.5237], ["N", "4a", 0.1289, 0.1752, 0.1734], ["N", "4a", 0.2434, 0.176, 0.1436], ["N", "4a", 0.3874, 0.2364, 0.8869], ["N", "4a", 0.5002, 0.3013, 0.9694], ["H", "4a", 0.006, 0.2517, 0.5677], ["H", "4a", -0.0112, 0.164, 0.8014], ["H", "4a", 0.0652, 0.2732, 0.4373], ["H", "4a", 0.0697, 0.3811, 0.9339], ["H", "4a", 0.1134, 0.3209, 0.2005], ["H", "4a", 0.1299, 0.0861, 0.2583], ["H", "4a", 0.1463, 0.2599, 0.7907], ["H", "4a", 0.2587, 0.373, 0.4083], ["H", "4a", 0.2597, 0.0293, 0.1189], ["H", "4a", 0.2371, 0.2524, 0.5861], ["H", "4a", 0.3056, 0.2128, 0.231], ["H", "4a", 0.3763, 0.3039, 0.7919], ["H", "4a", 0.3657, 0.4474, 0.5914], ["H", "4a", 0.374, 0.1706, 0.5101], ["H", "4a", 0.3902, 0.0832, 0.8691], ["H", "4a", 0.5079, 0.0555, 0.2335]], "relaxed_in": "r²SCAN+rVV10", "starting_structure": "a measured one from the Crystallography Open Database"}, "values": {"filled_shells": {"B 2p": {"electrons_per_atom": 2.9, "centre_eV": -1.32, "lower_mark_eV": -2.0, "upper_mark_eV": -0.6}, "N 2p": {"electrons_per_atom": 3.9, "centre_eV": -3.93, "lower_mark_eV": -7.0, "upper_mark_eV": -0.2}, "H 1s": {"electrons_per_atom": 0.7, "centre_eV": -3.43, "lower_mark_eV": -7.1, "upper_mark_eV": -0.7}}, "shares_within_0.3_eV_of_the_valence_band_top_percent": {"N 2p": 71, "H 1s": 12, "B 2p": 7, "the rest": 9}, "shares_within_0.3_eV_of_the_conduction_band_bottom_percent": {"H 1s": 33, "N 2p": 9, "B 2p": 7, "the rest": 50}, "shares_of_the_highest_filled_state_percent": {"N 2p": 70, "H 1s": 13, "B 2p": 8, "the rest": 8}, "shares_of_the_lowest_empty_state_percent": {"H 1s": 24, "N 2p": 8, "B 2p": 2, "the rest": 66}}, "ground_state": {"method": "r²SCAN+rVV10", "program": "our DFT code", "energy_above_hull_meV_per_atom": 166, "magnetic_order": "none"}, "notes_on_the_results": {"notes": ["The rest of the states lies in shells that aren't named, such as most elements' outer s, or in no orbital, as between the atoms. At the conduction-band bottom it is so large that the named shells are a poor description. Most metals' empty p shells aren't projected on, so their neighbours' counts and shares take in part of that weight.", "The remaining notes are on the crystal's structure and ground state.", "The crystal's relaxation moved far from the starting structure.", "Its volume ends 10% smaller than in the measured structure from which it began. The calculation leaves out thermal and zero-point expansion."]}, "run_times": {"this_property": ["Our DFT code, r²SCAN+rVV10 single point with density of states (48 atoms, 75 k-points, 600-point k-mesh for the density of states): 88 s on 16 vCPUs (AMD EPYC)."]}}